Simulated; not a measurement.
{"property": "core-level binding energies and their shifts (XPS)", "surface": "bare monoclinic ZrO₂(-111)", "species": "H2O2 (hydrogen peroxide), adsorbed whole. 1 of its O is bonded to 1 Zr of the surface. It donates 2 hydrogen bonds.", "structure_from": "r²SCAN+rVV10 in our DFT code relaxed it, after a search with a learned potential. It's the lowest structure found in which the adsorbate stays whole, but the search also met a lower product of a reaction. In that functional it lies at -1.50 eV from the clean slab and the free adsorbate.", "series": ["Core levels after adsorption of oxidants on bare monoclinic ZrO₂(-111), changing the oxidant", "Core levels after adsorption of H2O2 on bare oxides, changing the oxide", "Core levels after adsorption of H2O2 on monoclinic ZrO₂(-111), changing how the surface is ended"], "slab": "The slab was cut from the bulk crystal, with 3 trilayers, of which the lowest is held. Its back is bare and relaxed. Here its cell has 74 O, 36 Zr and 2 H in all, on 1.33 nm², which makes 0.75 of the added species per nm².", "definition": "A binding energy is the energy that takes one electron out of that atom's core shell, with the other electrons relaxed and the nuclei held, as in the main line of an X-ray photoelectron spectrum (XPS). It counts from the clean face's vacuum level, with the substrate's own lines held where they are on the clean face, as spectra are aligned in practice. A measured spectrum counts from the sample's Fermi level, and so lies several eV lower, so it's the distances between the lines here, the substrate's included, that compare with one. A shift is this line less the other, so that a positive one is a higher binding energy. Its initial-state part is the change in the depth of the shell's Kohn–Sham level without a hole, and its final-state part is the rest, which is negative where the hole is better screened. Satellites, multiplets and vibrations are left out.", "method": "Plane-wave PAW DFT in VASP 6.6.1, in r²SCAN, HSE06 and PBEsol, all on that one structure, with a cutoff of 450 eV, real-space projectors, Gaussian smearing of 0.05 eV, the Γ point, and the Coulomb kernel cut off across the vacuum. The PAW files are O, Zr_sv and H. Each energy is the difference of two self-consistent total energies, with and without the hole (ΔSCF). The hole is spherical and has no spin, and the rest of the core is frozen. The runs have no spin. The electron leaves the slab. Our own classical correction turns the thin slab, with a hole in every cell, into a thick solid with one hole. It treats the hole as a charge in a layered dielectric (after Komsa and Pasquarello, Phys. Rev. Lett. 110, 095505, 2013), whose permittivity is the slab's own answer to a field in r²SCAN. With a hole the bands' fillings are held, with few or no empty bands, so VASP's warnings of too few bands and of their order are expected. The energy is minimised until a step gains under 3 meV, or for at most 16 steps (twice, if those still gain over 30), in PBEsol from the ground state's orbitals, and then in each other functional from the last one's. That aims at the state which grows out of the ground state, though where the hole pulls an empty level down, electrons can drift into it. Charges are Bader's, from critic2, and count the hole's own. They're only a rough guide to a shift, since a hole makes its atom's basin swell, and the border between two atoms of one element moves easily. So a species' gain of Bader electrons overstates what the hole draws from the slab, most of all where its atom is bonded to the surface. A bond here is a distance within about 0.4 Å of the sum of two covalent radii.", "scale": "The calculation gives only differences, so each functional is made to match one measured line of each element, which no shift depends on: O 1s at 539.9 eV in H2O gas (as given by Ozaki et al., 2016); Zr 3d5/2 at 178.8 eV from the Fermi level in zirconium (as given by the X-Ray Data Booklet), with HSE06 made to match r²SCAN on ZrCl4 gas instead. ", "known_errors": "Our lab check was on OH, water and small molecules on oxides, half of them on TiO₂. r²SCAN missed 14 measured shifts between two lines of one element in one sample by 0.30 eV on average, or 11% of their mean size (HSE06 by 0.31 eV and PBEsol by 0.29 eV), and by 1.1 at most, and had the right sign in 14 of the 14 of 0.2 eV or more. It missed 4 distances between lines of unlike elements by 0.34 eV on average, or 0.16% (HSE06 by 0.26 eV and PBEsol by 0.53 eV), and by 0.5 at most. That met our own marks. It had no case like this one, with such a species on this sort of substrate, so these values' errors may be larger. A transition metal's own line in a compound is less sure: r²SCAN missed 6 measured shifts of Ti, Cr, Fe and Co between gases by 0.45 eV on average, or 18% (HSE06 by 0.30 eV). The scale of Zr is set in a metallic crystal, and carries over to other materials less well. On such scales r²SCAN's binding energies of gases were off from measurements by -0.1 to +0.1 eV for Sn, -1.2 to -0.3 eV for Ti, -1.1 to -0.3 eV for Cr, +0.3 to +0.4 eV for Fe and +0.2 to +0.9 eV for Co (at most 0.3%), and no other element was tested. A distance between such a line and another element's has that error too, and shifts between like compounds should be surer. On the molecules by which we chose the PAW files, r²SCAN's shifts differed on average from those of all-electron PySCF, whose whole core relaxes, by 0.03 eV for O (2%; 8 molecules; 0.05 eV in the final-state part alone) and 0.05 eV for Zr (2%; 4 molecules; 0.05 eV in the final-state part alone). In tests on a few insulators and semiconductors, a line moved by 0.03 eV on average and 0.16 at most with the holes twice as far apart, at the same coverage (21 holes, in PBEsol); by 0.03 eV on average and 0.10 at most with a thicker slab (9 holes, in PBEsol); by 0.01 eV on average and 0.08 at most with a finer k-mesh (15 holes, in PBEsol); by 0.03 eV on average and 0.13 at most with a cutoff of 600 eV and exact projectors (9 holes, in r²SCAN). Between our thin slabs of one compound, the distance of the substrate's own lines from each other varies by up to about 0.4 eV (0.7 in SrTiO₃). No shift of a surface species from a free molecule was checked against measurements, and such a one also has the error of the face's vacuum level. The lines are for this coverage, and include the field of the species in the other cells. In three PBEsol tests outside metals, a quarter of the coverage moved a line by 0.14 to 0.37 eV, or 14 to 27% of the species' change to the vacuum level. A line also depends on its structure: bonds 0.02 Å shorter moved one molecule's Hf 4f by 0.22 eV.", "substrate": {"about": "Its own lines are of a hole on one atom near the clean slab's middle, which is only 4 Å under its outermost atoms, moved by their initial-state shifts to the mean of that element's atoms there.", "binding_energy_eV": {"Zr 3d5/2": {"r²SCAN": 186.73, "HSE06": 186.76, "PBEsol": 186.43}, "O 1s": {"r²SCAN": 535.15, "HSE06": 535.18, "PBEsol": 535.34}}, "standard_deviation_of_those_atoms'_levels_in_r²SCAN_eV": {"Zr": 0.09, "O": 0.29}, "electronic_permittivity_in_the_slab's_middle_in_r²SCAN": 4.9, "change_of_the_vacuum_level_from_the_clean_face's_in_r²SCAN_eV": 0.28}, "lines": [{"line": "O 1s", "atom": "O1", "which_is": "O in H2O2, bonded to H and O, and to Zr of the surface", "atoms_like_it_with_itself": 1, "bond_lengths_ang": {"H": [1.05], "O": [1.45], "surface Zr": [2.28]}, "hydrogen_bonds": ["donated to O, 1.48 Å from the H"], "height_over_the_clean_face's_outermost_heavy_atom_ang": 0.7, "doubt": "Its energy was slow to settle, probably as electrons drifted into a level that the hole pulls down. So every functional's value may include some or all of that transfer, and a measured line may be split, or lie higher. ", "binding_energy_eV": {"r²SCAN": 538.5, "HSE06": 538.56, "PBEsol": 538.56}, "shifts": [{"from": "the substrate's own line", "eV": {"r²SCAN": 3.35, "HSE06": 3.38, "PBEsol": 3.22}, "initial-state_part_in_r²SCAN_eV": 2.13, "final-state_part_in_r²SCAN_eV": 1.22}, {"from": "free H2O2's O bonded to H and O", "eV": {"r²SCAN": -2.38, "HSE06": -2.33, "PBEsol": -2.42}, "initial-state_part_in_r²SCAN_eV": 0.32, "final-state_part_in_r²SCAN_eV": -2.7}], "in_r²SCAN": {"bader_charge_without_and_with_the_hole_e": [-0.75, -0.44], "species'_gain_of_bader_electrons_with_the_hole": 0.3, "correction_for_the_hole's_images_already_included_eV": 2.37}}, {"line": "O 1s", "atom": "O2", "which_is": "O in H2O2, bonded to H and O", "atoms_like_it_with_itself": 1, "bond_lengths_ang": {"H": [0.99], "O": [1.45]}, "hydrogen_bonds": ["donated to O, 1.73 Å from the H"], "height_over_the_clean_face's_outermost_heavy_atom_ang": 1.6, "doubt": "Its energy was slow to settle, probably as electrons drifted into a level that the hole pulls down. So every functional's value may include some or all of that transfer, and a measured line may be split, or lie higher. ", "binding_energy_eV": {"r²SCAN": 538.13, "HSE06": 538.31, "PBEsol": 538.1}, "shifts": [{"from": "the substrate's own line", "eV": {"r²SCAN": 2.98, "HSE06": 3.13, "PBEsol": 2.76}, "initial-state_part_in_r²SCAN_eV": 1.64, "final-state_part_in_r²SCAN_eV": 1.34}, {"from": "free H2O2's O bonded to H and O", "eV": {"r²SCAN": -2.74, "HSE06": -2.58, "PBEsol": -2.87}, "initial-state_part_in_r²SCAN_eV": -0.17, "final-state_part_in_r²SCAN_eV": -2.57}], "in_r²SCAN": {"bader_charge_without_and_with_the_hole_e": [-0.63, -0.38], "species'_gain_of_bader_electrons_with_the_hole": 0.36, "correction_for_the_hole's_images_already_included_eV": 2.39}}, {"line": "Zr 3d5/2", "atom": "Zr3", "which_is": "surface Zr bonded to 6 O, and to O of the species", "atoms_like_it_with_itself": 1, "bond_lengths_ang": {"O": [2.09, 2.13, 2.13, 2.14, 2.18, 2.2], "species O": [2.28]}, "height_over_the_clean_face's_outermost_heavy_atom_ang": -1.3, "binding_energy_eV": {"r²SCAN": 186.73, "HSE06": 186.8, "PBEsol": 186.41}, "shifts": [{"from": "the substrate's own line", "eV": {"r²SCAN": 0.0, "HSE06": 0.04, "PBEsol": -0.02}, "initial-state_part_in_r²SCAN_eV": -0.08, "final-state_part_in_r²SCAN_eV": 0.08}], "in_r²SCAN": {"bader_charge_without_and_with_the_hole_e": [2.65, 2.68], "correction_for_the_hole's_images_already_included_eV": 2.12}}], "agreement_of_the_functionals": {"shifts_whose_sign_they_agree_on": 4, "shifts_whose_sign_they_disagree_on": 0, "other_shifts_within_0.1_eV_of_zero_in_one_or_more": 1, "their_mean_span": "0.19 eV, or 8% of the shifts' mean size"}, "clean_face's_top_atoms'_binding_energies_in_r²SCAN_eV": ["O bonded to 2 Zr, 0.0 Å deep: 534.21", "Zr bonded to 6 O, 1.4 Å deep: 186.75", "O bonded to 3 Zr, 0.4 Å deep: 534.88", "Zr bonded to 7 O, 1.4 Å deep: 186.50", "O bonded to 4 Zr, 2.1 Å deep: 535.05", "O bonded to 3 Zr, 0.9 Å deep: 534.73", "O bonded to 3 Zr, 2.5 Å deep: 534.99"], "structure": {"about": "In Å, with z along the outward normal. The atoms with lines are numbered, and the rest of the species and the slab's nearest atoms follow.", "cell_ang": [[11.97, 0.0, 0.0], [-4.981, 11.115, 0.0], [0.0, 0.0, 21.0]], "atoms": ["O1 0.00 0.00 0.00", "O2 1.11 -0.35 0.86", "Zr3 0.39 0.87 -2.07", "H -0.48 -0.92 -0.17", "H 1.84 0.03 0.31", "O -1.23 -2.08 -0.71", "O 2.38 0.48 -1.27", "O -1.62 0.31 -1.94", "O 1.60 2.44 -2.84", "O 0.84 -1.13 -2.66", "O -0.75 2.66 -1.78", "O 0.02 0.80 -4.24", "Zr -2.86 -1.33 -1.66", "Zr 2.89 -1.61 -1.89", "Zr -0.18 -3.07 -2.18", "O 1.68 -3.16 -1.18", "Zr 1.17 -1.03 -4.76", "Zr -2.78 2.10 -1.91", "Zr 1.33 2.42 -5.00", "Zr 0.47 4.35 -2.14", "Zr 3.51 2.38 -1.63", "O 2.47 0.55 -4.93"]}, "run_times": ["the ground state of a slab in VASP, in PBEsol and then r²SCAN and then HSE06, with its answer to a field (112 atoms): 3,610 s on 16 vCPUs (AMD EPYC).", "a core hole of a slab in VASP, in PBEsol and then r²SCAN and then HSE06, 3 runs (112 atoms): 1,521 to 2,244 s each on 16 vCPUs (AMD EPYC)."]}